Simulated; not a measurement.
{"formula": "Ga2O3", "space_group": "C2/m", "property": "a dopant's or impurity's charge states, levels and formation energy", "of": {"defect": "Cd on Ga's site", "site": ["Ga", "4i", 0.3413, 0, 0.1856]}, "series": ["Guests on Ga's site in Ga2O3 (C2/m)", "Cd on Ga's site in different crystals"], "results": {"r²SCAN": {"method": {"name": "r²SCAN supercell at one k-point, searched from several starting structures in PBEsol, corrected for its size, and set against HSE06's band edges, with the energies of the states that are stable or nearly so from a larger supercell of 160 atoms", "program": "VASP 6.6.1 for the supercells and the alignment of the band edges, and our DFT code for the host's permittivities, gap in HSE06 and competing phases, with our own scripts for the search, the relaxations and the size correction", "known_error": "As it's run here, 23 levels of single acceptors were 0.20 eV from measured ones on average, or 48% of their mean depth, and mostly too deep. It gave no value for 1 more, which may be the harder ones. The tests of the method as it's run here weren't blind: the calculation, and our rules for which values count, were refined after results on those cases had been seen, though nothing was fitted to them. With earlier builds and no larger supercell, a blind test missed our pass mark on 15 acceptors, whose depths were 0.20 eV from measured ones on average (75% of the mean depth), and mostly too large. Formation energies were checked only for 8 interstitial 3d metals in Si, and were 0.43 eV (16%) from measured ones on average, and mostly too low.", "formation_energies": "They are VASP's, all lowered by 0.15 eV, which is our DFT code's difference from it on single points at a charge of −1, each with its own elements. That is because VASP's PAW files here are lighter."}, "values": {"host_band_gap_in_HSE06_eV": 4.2, "stable_charges": null, "transition_levels": [{"charges": "0/-1", "above_valence_band_eV": null, "below_conduction_band_eV": null}], "formation_energy_with_fermi_level_at_valence_band_top_eV": {"0": null, "-1": 3.7}, "formation_energy_with_fermi_level_in_mid_gap_eV": 1.61, "growth_for_these_energies": {"favours_the_defect": "most", "chemical_potentials_from_elements_at_0_K_eV": {"Cd": -1.51, "Ga": -3.57}, "in_equilibrium_with": ["O₂ gas at 1000 K and 1 bar", "solid CdGa₂O₄ from the Materials Project"]}}, "bader_charges": {"method": "Bader's partition of r²SCAN's density in our DFT code, on VASP's structures and spins, in units of e. They are usually much smaller than formal charges.", "by_the_cell's_charge": {"+1": {"guest": 1.47, "atom_that_it_replaces": 2.03, "nearest_neighbours": [{"element": "O", "count": 6, "mean_charge": -1.18, "in_the_perfect_crystal": -1.33}]}, "−1": {"guest": 1.32, "atom_that_it_replaces": 2.03, "nearest_neighbours": [{"element": "O", "count": 6, "mean_charge": -1.32, "in_the_perfect_crystal": -1.33}]}}}, "second_code": {"method": "Our DFT code repeated the stable states in r²SCAN as single points on VASP's structures and spins, with its own PAW files and its own energies of the elements. It then searched each for a lower electronic state, with the spin free and the atoms held. The structures, the band edges, any change in a larger supercell and any hydrogen-like estimate are taken from the first calculation, so those aren't checked.", "formation_energy_from_the_elements_in_mid_gap": {"VASP_eV": 3.82, "dft_eV": 3.67, "difference_as_percent": -3.9}, "search_by_charge": {"+1": "It found no state more than 0.05 eV lower.", "−1": "It found no state more than 0.05 eV lower."}}}, "HSE06": {"method": {"name": "HSE06 supercell at one k-point, with the atoms relaxed from where r²SCAN left them after a search in PBEsol, and also from where the other hybrid did, and corrected for its size, with r²SCAN's changes of energy in a larger supercell of 160 atoms", "program": "Our DFT code, after the semilocal runs in VASP 6.6.1, with our own scripts for the search, the relaxations and the size correction", "known_error": "As it's run here, 22 levels of single acceptors were 0.12 eV from measured ones on average, or 29% of their mean depth. It gave no value for 2 more, which may be the harder ones. The tests of the method as it's run here weren't blind: the calculation, and our rules for which values count, were refined after results on those cases had been seen, though nothing was fitted to them."}, "values": {"host_band_gap_eV": 4.21, "stable_charges": null, "transition_levels": [{"charges": "+1/0", "above_valence_band_eV": null, "below_conduction_band_eV": null}, {"charges": "0/-1", "above_valence_band_eV": 0.95, "below_conduction_band_eV": 3.26}], "capture_of_a_carrier": {"charge_before": 0, "captures": "electron", "zero_phonon_line_eV": 3.26, "relaxation_energy_eV": 0.71, "mean_phonon_energy_meV": 65, "huang_rhys_factor": 10.9, "classical_barrier_to_nonradiative_capture_eV": 2.3, "emission_peak_if_radiative_eV": 2.55, "emission_width_at_300_K_eV": 0.55}}}, "DD-RSH-CAM": {"method": {"name": "DD-RSH-CAM supercell at one k-point, with the atoms relaxed from where r²SCAN left them after a search in PBEsol, and also from where the other hybrid did, and corrected for its size, with r²SCAN's changes of energy in a larger supercell of 160 atoms", "program": "Our DFT code, after the semilocal runs in VASP 6.6.1, with our own scripts for the search, the relaxations and the size correction", "known_error": "As it's run here, 20 levels of single acceptors were 0.53 eV from measured ones on average, or 122% of their mean depth, and mostly too deep. We count that as a miss. It gave no value for 4 more, which may be the harder ones. The tests of the method as it's run here weren't blind: the calculation, and our rules for which values count, were refined after results on those cases had been seen, though nothing was fitted to them."}, "values": {"host_band_gap_eV": 5.72, "stable_charges": null, "transition_levels": [{"charges": "+1/0", "above_valence_band_eV": null, "below_conduction_band_eV": null}, {"charges": "0/-1", "above_valence_band_eV": 2.11, "below_conduction_band_eV": 3.62}], "capture_of_a_carrier": {"charge_before": 0, "captures": "electron", "zero_phonon_line_eV": 3.62, "relaxation_energy_eV": 1.37, "mean_phonon_energy_meV": 51, "huang_rhys_factor": 26.9, "classical_barrier_to_nonradiative_capture_eV": 0.91, "emission_peak_if_radiative_eV": 2.24, "emission_width_at_300_K_eV": 0.72}}}}, "agreement": "This defect has no settled list of stable charges in r²SCAN, HSE06 or DD-RSH-CAM, so the functionals aren't compared on those, or on whether it has donor or acceptor levels. The one level that can be compared is (0/−1): HSE06 and DD-RSH-CAM put it 23% and 37% of the way up their gaps, and differ by 14% of the gap. Levels that aren't settled in r²SCAN, HSE06 and DD-RSH-CAM are left out of this comparison, and may differ more. These results aren't independent: the hybrids start from r²SCAN's structures and spins, or from each other's, and try no other charge, and r²SCAN takes HSE06's band edges.", "formation_energy_from_the_elements_in_mid_gap": {"about": "The guest comes from its element at 0 K, and any atom that it replaces returns to its own, so no compound limits their chemical potentials. The Fermi level is in the middle of HSE06's gap, and each method has its own lowest charge there. The elements have r²SCAN's structures and magnetic orders in each method, but for weak moments and moves worth under 0.05 eV, and any change that r²SCAN found in a larger supercell is added in each. Unless it's noted otherwise, the r²SCAN and rev-vdW-DF2 values are VASP's, shifted by our DFT code's difference from it on single points in r²SCAN. The HSE06 value comes from the same code and supercells as its levels, with no dispersion forces. The rev-vdW-DF2 value comes from single points in VASP on r²SCAN's structures and spins, at each charge within 0.5 eV of the lowest in r²SCAN. HSE06's and rev-vdW-DF2's formation energies haven't been checked against measurements.", "r²SCAN": {"program": "VASP, shifted towards our DFT code", "charge": -1, "energy_eV": 3.67}, "HSE06": {"program": "our DFT code", "charge": -1, "energy_eV": 3.85, "by_charge_with_fermi_level_at_valence_band_top_eV": {"0": 5.0, "−1": 5.95}}, "rev-vdW-DF2": {"program": "VASP, shifted towards our DFT code", "charge": -1, "energy_eV": 3.75}, "agreement": {"on_the_sign": "they agree", "spread_eV": 0.18, "spread_as_percent_of_the_mean_size": 5}}, "explaining_quantities": {"about": "These are for the first supercell, and the charges that came out stable, except those whose energy is only an estimate. Each functional relaxes from the last one's structure, and stops once it's predicted to gain under 8 meV more (16 in r²SCAN, after its first step), so distances may be a few hundredths of an Å off its own minimum, or still the last one's. One k-point can split bonds that should be equal, by as much as 6% for a soft centre in a narrow gap, and so a splitting of that size doesn't show a real distortion. A guest's move off its site may be false too. Orbitals are Kohn–Sham ones at the supercell's one k-point, which misses the band edges, and count from that functional's own valence-band top with no correction for the cell's charge, so they aren't transition levels. The nearest atoms needn't all be bonded.", "host_band_edges_on_r²SCAN's_structure_with_the_mean_potentials_aligned": {"r²SCAN": {"valence_band_top_eV": 0.0, "conduction_band_bottom_eV": 3.0}, "HSE06": {"valence_band_top_eV": -0.86, "conduction_band_bottom_eV": 3.34}}, "host_static_permittivity_in_r²SCAN_principal_values": [10.1, 10.5, 12.4], "r²SCAN": {"moments_and_shares": "within VASP's atomic spheres", "nearest_atoms_of_the_replaced_atom_Å": {"O": [1.94, 1.95, 1.95, 2.01, 2.07, 2.07]}, "by_charge": {"+1": {"is_settled": false, "nearest_atoms_Å": {"O": [2.09, 2.16, 2.17, 2.18, 2.22, 2.23]}, "guest_off_its_site_Å": 0.03, "largest_move_of_a_host_atom_Å": 0.26, "the_cell's_moment_μB": 2, "moment_on_the_guest_μB": 0.17, "highest_filled_orbital": {"eV": -0.07, "percent_on_the_guest": 1}, "lowest_empty_orbital": {"eV": 0.17, "percent_on_the_guest": 15}}, "-1": {"is_settled": false, "nearest_atoms_Å": {"O": [2.15, 2.2, 2.2, 2.26, 2.32, 2.32]}, "guest_off_its_site_Å": 0.11, "largest_move_of_a_host_atom_Å": 0.33, "the_cell's_moment_μB": 0, "highest_filled_orbital": {"eV": 0.39, "percent_on_the_guest": 14}, "lowest_empty_orbital": {"eV": 3.96, "percent_on_the_guest": 1}}}}, "HSE06": {"moments_and_shares": "Hirshfeld's and Voronoi's, in our DFT code", "nearest_atoms_of_the_replaced_atom_Å": {"O": [1.94, 1.94, 1.94, 2.01, 2.08, 2.08]}, "by_charge": {"+1": {"is_settled": false, "nearest_atoms_Å": {"O": [2.06, 2.12, 2.15, 2.16, 2.18, 2.19]}, "guest_off_its_site_Å": 0.02, "largest_move_of_a_host_atom_Å": 0.22, "the_cell's_moment_μB": 2, "moment_on_the_guest_μB": 0.22, "highest_filled_orbital": {"eV": -0.06, "percent_on_the_guest": 0}, "lowest_empty_orbital": {"eV": 1.18, "percent_on_the_guest": 15}}, "0": {"is_settled": false, "nearest_atoms_Å": {"O": [2.12, 2.14, 2.17, 2.18, 2.23, 2.24]}, "guest_off_its_site_Å": 0.03, "largest_move_of_a_host_atom_Å": 0.25, "the_cell's_moment_μB": 1, "moment_on_the_guest_μB": 0.12, "highest_filled_orbital": {"eV": 0.33, "percent_on_the_guest": 12}, "lowest_empty_orbital": {"eV": 1.23, "percent_on_the_guest": 14}}, "-1": {"is_settled": false, "nearest_atoms_Å": {"O": [2.12, 2.17, 2.18, 2.25, 2.31, 2.32]}, "guest_off_its_site_Å": 0.11, "largest_move_of_a_host_atom_Å": 0.31, "the_cell's_moment_μB": 0, "highest_filled_orbital": {"eV": 0.44, "percent_on_the_guest": 12}, "lowest_empty_orbital": {"eV": 5.18, "percent_on_the_guest": 1}}}}, "DD-RSH-CAM": {"moments_and_shares": "Hirshfeld's and Voronoi's, in our DFT code", "nearest_atoms_of_the_replaced_atom_Å": {"O": [1.94, 1.94, 1.94, 2.01, 2.08, 2.08]}, "by_charge": {"+1": {"is_settled": false, "nearest_atoms_Å": {"O": [2.09, 2.19, 2.22, 2.22, 2.3, 2.31]}, "guest_off_its_site_Å": 0.1, "largest_move_of_a_host_atom_Å": 0.31, "the_cell's_moment_μB": 2, "moment_on_the_guest_μB": 0.03, "highest_filled_orbital": {"eV": 0.09, "percent_on_the_guest": 8}, "lowest_empty_orbital": {"eV": 4.03, "percent_on_the_guest": 2}}, "0": {"is_settled": false, "nearest_atoms_Å": {"O": [2.11, 2.18, 2.22, 2.24, 2.28, 2.32]}, "guest_off_its_site_Å": 0.07, "largest_move_of_a_host_atom_Å": 0.33, "the_cell's_moment_μB": 1, "moment_on_the_guest_μB": 0.02, "highest_filled_orbital": {"eV": 0.35, "percent_on_the_guest": 11}, "lowest_empty_orbital": {"eV": 4.07, "percent_on_the_guest": 3}}, "-1": {"is_settled": false, "nearest_atoms_Å": {"O": [2.13, 2.18, 2.18, 2.25, 2.31, 2.32]}, "guest_off_its_site_Å": 0.09, "largest_move_of_a_host_atom_Å": 0.31, "the_cell's_moment_μB": 0, "highest_filled_orbital": {"eV": 0.44, "percent_on_the_guest": 10}, "lowest_empty_orbital": {"eV": 6.74, "percent_on_the_guest": 1}}}}}, "structure": {"host": {"relaxed_in": "r²SCAN", "relaxed_by": "our DFT code", "cell": {"a": 12.256, "b": 3.04, "c": 5.809, "beta": 103.81}, "sites": [["Ga", "4i", 0.0905, 0, 0.2948], ["Ga", "4i", 0.3413, 0, 0.1856], ["O", "4i", 0.1642, 0, 0.6091], ["O", "4i", 0.1733, 0, 0.0635], ["O", "4i", 0.4963, 0, 0.7562]], "starting_structure": "a measured one from the Crystallography Open Database"}, "defect_in_r²SCAN": {"supercell_vectors_Å": [[7.517, 1.52, -5.638], [-6.128, 7.599, -0.002], [4.74, 7.599, 5.643]], "the_16_nearest_atoms_from_the_guest_by_charge_Å": {"+1, not settled": [["O", 2.06, 0.0, 0.34], ["O", -0.52, 1.71, 1.23], ["O", -2.03, 0.0, -0.77], ["O", -0.52, -1.71, 1.24], ["O", 0.13, -1.65, -1.47], ["O", 0.13, 1.67, -1.48], ["Ga", -0.02, -3.11, -0.03], ["Ga", -0.02, 3.11, -0.04], ["Ga", -1.76, -1.54, -2.14], ["Ga", -1.75, 1.55, -2.14], ["O", 1.09, 0.0, 3.1], ["Ga", 0.1, 1.54, 2.96], ["Ga", -3.29, 0.0, 0.62], ["Ga", 0.11, -1.55, 2.97], ["Ga", 2.97, 1.57, 0.63], ["Ga", 2.97, -1.56, 0.63]], "-1, not settled": [["O", 2.13, 0.0, 0.28], ["O", -0.54, 1.78, 1.17], ["O", -0.54, -1.78, 1.18], ["O", -2.07, 0.0, -0.92], ["O", 0.14, -1.69, -1.57], ["O", 0.13, 1.69, -1.58], ["Ga", -0.01, 3.07, -0.12], ["Ga", -0.01, -3.07, -0.1], ["Ga", -1.73, -1.52, -2.2], ["Ga", -1.73, 1.52, -2.2], ["O", 1.09, 0.0, 3.04], ["Ga", 0.1, 1.56, 2.84], ["Ga", 0.1, -1.56, 2.85], ["Ga", -3.25, 0.0, 0.49], ["Ga", 2.98, 1.56, 0.53], ["Ga", 2.99, -1.55, 0.54]]}}}, "notes": {"on all the methods": ["Charges from +1 to −1 were calculated, in a supercell of 80 atoms whose images lie 9.5 Å apart. There, at one mean-value k-point, away from Γ, VASP relaxed 52 defect structures with PBEsol, and then, with r²SCAN, the best at each charge that the defect held. A relaxation stops, often at its first step in the second functional, once it is predicted to gain under 4 meV more in the first or 8 meV in the second (16 after its first step), and that gain is counted. One that runs out of steps may have up to 50 meV left. The size correction (after Kumagai and Oba) uses a static permittivity of 10.1 to 12.5 by axis. Of the structures in PBEsol, 12 began from random distortions on the reported site, at charges of +1, 0 and −1. Where PBEsol left other forms near the best there, the lowest few were relaxed in r²SCAN too. That stage found no clearly lower state that is counted. Each of two sites of Ga had its own search through the charges. The numbers here are for the site Ga2, on which the defect costs least in r²SCAN, to within 0.05 eV, at a charge of 0.", "The levels on the other site are only for information, and are from r²SCAN's energies in the first supercell, counted from HSE06's valence-band top. On Ga1 it costs 0.38 eV more in mid-gap, and has (0/−1) at 1.54 eV.", "Only the nearest neighbours are listed, so longer bonds may be left out.", "An element's sites are numbered in the order in which the structure lists them.", "Every value leaves out spin–orbit coupling, which in r²SCAN hardly changes the host's gap.", "The host was relaxed with its symmetry kept. On a coarser k-mesh that both codes took, VASP's gap with the supercell's PAW files differs from our DFT code's in HSE06 by −0.022 eV (−0.5%), and in DD-RSH-CAM by −0.020 eV (−0.4%).", "DD-RSH-CAM's share of exact exchange comes from the electronic permittivity in r²SCAN, and wasn't made self-consistent. Fitted to the screening in the random-phase approximation on r²SCAN's bands, its inverse range is 1.48 Å⁻¹.", "The search can still miss a lower structure. In 91 settled defects of a random sample, twelve further random starting structures at each charge that they held lowered the least energy at some Fermi level by over 0.1 eV in 11, in r²SCAN's first supercell. The median of those falls was 0.4 eV (17% of the gap), and the largest 1.9 eV. Counting unstable charges too, 27 of 424 states fell by over 0.1 eV. This record's values include no such further random structures.", "To scale any error here, 0.1 eV is 2.4% of this crystal's gap in HSE06. The tests and other runs of ours that the methods' notes cite mostly used earlier builds of the programs."], "on r²SCAN": ["Aligned by the mean electrostatic potential, HSE06's valence-band top lies 0.86 eV below r²SCAN's, and its conduction-band bottom 0.34 eV above r²SCAN's, whose gap is 3.00 eV with the supercell's settings. Unless it is said below, a deep level stays put while those edges move, so its depth changes by that edge's shift.", "With r²SCAN, VASP also relaxed the states that are stable or nearly so in a larger supercell, of 160 atoms whose images lie 12.2 Å apart, and corrected them likewise. That changed their energies by −0.03 eV at +1, −0.03 eV at 0, −0.03 eV at 0 with the hole trapped and −0.04 eV at −1. The results include those changes, while the structures are the first cell's. Any other charge takes the change of the nearest one that was repeated without a trapped carrier. Counting from the valence-band top, the first cell alone gave (+1/0) at 0.89 eV; (0/−1) at 1.38 eV.", "The level (0/−1) isn't settled: at a charge of 0, the search for a trapped hole found, as its lowest, one that has at most a quarter of its orbital on any one atom, and whose depth this method can't give. Such a carrier can still be a small polaron that one atom shares with its neighbours. By r²SCAN or r²SCAN+rVV10, with the self-interaction taken out, most that we examined had over two thirds of their orbital on seven atoms.", "At a charge of −1, it has 6 O at 2.15 to 2.32 Å, where Ga had 6 O at 1.94 to 2.08 Å. At a charge of +1, with two unpaired electrons and 72% of the atoms' spin on six O and one Cd, it has 6 O at 2.09 to 2.23 Å, where Ga had 6 O at 1.94 to 2.08 Å.", "These further numbers aren't settled. A state at a charge of 0 isn't counted, since a carrier might trap itself more deeply. If it is counted, then by r²SCAN's own states, at +1, 0 and −1, (+1/0) lies 0.89 eV above the valence-band top, and (0/−1) lies 1.37 eV above the valence-band top. At a charge of 0 the search for a trapped hole found one that is bound by 1.35 eV, but only 23% of it lies on its leading atom. The distortion that traps the hole costs 0.69 eV, so that its light would peak at 2.15 eV.", "At a charge of +1, but for the move of the valence-band top to HSE06's, holes are bound hardly more deeply than in the perfect crystal, if at all, and may lie on the host. So that charge isn't counted. Whether a charge more positive than 0 is stable isn't known, since that turns on an energy that this method can't give.", "These numbers aren't settled, and are only for information. The charges that came out stable are +1 and −1. With the Fermi level at the valence-band top, the formation energy came out at 1.45 eV at a charge of +1 and 3.48 eV or less at 0. A bound isn't a run's energy, but that of the next charge with a weakly bound carrier added. Counted from the valence-band top, the runs put the level (+1/−1) at 1.13 eV.", "O₂ is taken as no richer than at 1000 K and 1 bar, and all else is at 0 K. With the Fermi level less than 0.49 eV below the conduction-band bottom its energy is below zero, so it would form until it had pushed the Fermi level back.", "HSE06 often makes so wide a gap too narrow, by a few tenths of an eV or, in the widest, by over 2 eV, so levels may lie further from one edge or both than is given, and one just inside the true gap may be missed. The edges' error also passes into the formation energies of charged states, and of those with a shallow or localised carrier.", "The chemical potentials rest on energies at 0 K in r²SCAN, by our DFT code, of the elements, the host and any competing phases, each relaxed within its symmetry and searched for lower magnetic states in small cells. Those phases were picked from lists of known and predicted crystals by earlier calculations and learned potentials' estimates, so one may have been missed. Unmeasured cells that seem to be only the host with a little of the guest weren't counted.", "The potentials depend on a compound of which our lists have no measured structure. If it isn't really so stable, the defect would usually cost less.", "Between the charges +1 and −1 this Cd's Bader charge changes by only 0.15 e, so the carriers that make that difference probably lie mostly on the host's atoms."], "on HSE06": ["Our DFT code then relaxed the perfect cell and six of the defect's structures in HSE06, on the same lattice. The perfect cell's atoms moved by up to 0.02 Å, which gained 0.03 eV, and the defect's structures were given the same moves beforehand. The valence-band top and the gap of 4.21 eV are HSE06's by our DFT code for the crystal's own cell, whose atoms were relaxed likewise, but on a k-mesh and with its symmetry kept. That widened the gap by 0.01 eV.", "The study in r²SCAN has these doubts. At a charge of +1, but for the move of the valence-band top to HSE06's, holes are bound hardly more deeply than in the perfect crystal, if at all, and may lie on the host. So that charge isn't counted. Whether a charge more positive than 0 is stable isn't known, since that turns on an energy that this method can't give. The hybrid started only from its structures and what those became in the other hybrid, so a level beside a charge of +1 isn't settled here either.", "At each structure's end our DFT code searched for a lower electronic state, with the net spin free. The atoms were held in that search, so it can miss a state that is lower only once they have moved. For the states that count it found none more than 0.03 eV lower.", "At a charge of +1 the defect was also relaxed from the structure and spin that it has in DD-RSH-CAM, which gave no clearly lower state that it holds tightly. At a charge of 0 the defect was also relaxed from the structure and spin that it has in DD-RSH-CAM, which gave no clearly lower state that it holds tightly.", "With r²SCAN, VASP also relaxed the states that are stable or nearly so in a larger supercell, of 160 atoms whose images lie 12.2 Å apart, and corrected them likewise. That changed their energies by −0.03 eV at +1, −0.03 eV at 0 and −0.04 eV at −1. HSE06 wasn't run in that cell, and its energies at those charges are given the same changes. Any other charge takes the change of the nearest one that was repeated without a trapped carrier. Where its own hole is spread and not trapped, that state takes the change of the one without it.", "As the Fermi level rises through the gap, the defect's charge seems to go from +1 to 0, then −1. (+1/0) isn't settled, and came out 0.57 eV above the valence-band top and 3.64 eV below the conduction-band bottom. (0/−1) lies 0.95 eV above the valence-band top and 3.26 eV below the conduction-band bottom.", "Counting from the valence-band top, the study from r²SCAN's energies, in HSE06's gap of 4.20 eV on r²SCAN's structure, has (+1/−1) unsettled at 1.13 eV. Not all of that study's levels are settled.", "At a charge of −1, it has 6 O at 2.12 to 2.32 Å, where Ga had 6 O at 1.94 to 2.08 Å. At a charge of 0, with one unpaired electron and 41% of the atoms' spin on one O, it has 6 O at 2.12 to 2.24 Å, where Ga had 6 O at 1.94 to 2.08 Å. At a charge of +1, with two unpaired electrons and 68% of the atoms' spin on three O and one Cd, it has 6 O at 2.06 to 2.19 Å, where Ga had 6 O at 1.94 to 2.08 Å.", "The defect's own relaxation in HSE06 gained 0.09 eV at +1, 0.01 eV at 0 and 0.02 eV at −1. At a charge of 0 the hybrid started from a structure that may spread the hole too far in so polar a crystal, so its level may be deeper.", "At a charge of 0 the defect can capture an electron from the conduction-band bottom, which frees 3.26 eV. The atoms then move, by 1.6 amu^½ Å in mass-weighted distance, and give 0.71 eV to phonons, so the emission peaks at 2.55 eV. Of that relaxation, 0.34 eV is the correction for the cell's size, mostly for the ions' polarisation beyond it. The motion and its forces are only those within the cell. By the forces that set off that motion, the phonons' mean energy is 65 meV, and so the Huang–Rhys factor is 11. That makes the band 0.50 eV wide at half its height in the cold, and 0.55 eV at 300 K. The two states' parabolas cross 2.3 eV up, which is the classical barrier to capture without light. Any error in HSE06's gap passes into these energies. Stiff modes rule the phonons' mean energy, so the Huang–Rhys factor is a lower bound. This hybrid's light, as it's calculated here, wasn't checked against measurement.", "HSE06 often makes so wide a gap too narrow, by a few tenths of an eV or, in the widest, by over 2 eV, so levels may lie further from one edge or both than is given, and one just inside the true gap may be missed.", "The search can miss holes that are trapped on separate anions, and the hybrid was given a further start for them only where its notes say so, on one choice of atoms. So a state with several holes may lie lower than any here, by some tenths of an eV or more, which would move or add levels on the valence band's side."], "on DD-RSH-CAM": ["Our DFT code then relaxed the perfect cell and six of the defect's structures in DD-RSH-CAM, on the same lattice. The perfect cell's atoms moved by up to 0.06 Å, which gained 0.18 eV, and the defect's structures were given the same moves beforehand. The valence-band top and the gap of 5.72 eV are DD-RSH-CAM's by our DFT code for the crystal's own cell, whose atoms were relaxed likewise, but on a k-mesh and with its symmetry kept. That widened the gap by 0.04 eV. DD-RSH-CAM's share of exact exchange falls from 100% at short range to 26% at long range, which is the inverse of the crystal's electronic permittivity, and is half way between at 0.3 Å.", "The study in r²SCAN has these doubts. At a charge of +1, but for the move of the valence-band top to HSE06's, holes are bound hardly more deeply than in the perfect crystal, if at all, and may lie on the host. So that charge isn't counted. Whether a charge more positive than 0 is stable isn't known, since that turns on an energy that this method can't give. The hybrid started only from its structures and what those became in the other hybrid, so a level beside a charge of +1 isn't settled here either.", "At each structure's end our DFT code searched for a lower electronic state, with the net spin free. The atoms were held in that search, so it can miss a state that is lower only once they have moved. For the states that count it found none more than 0.03 eV lower.", "At a charge of +1 the defect was also relaxed from the structure and spin that it has in HSE06, which gave no clearly lower state that it holds tightly. At a charge of 0 the defect was also relaxed from the structure and spin that it has in HSE06, which gave no clearly lower state that it holds tightly.", "With r²SCAN, VASP also relaxed the states that are stable or nearly so in a larger supercell, of 160 atoms whose images lie 12.2 Å apart, and corrected them likewise. That changed their energies by −0.03 eV at +1, −0.03 eV at 0 and −0.04 eV at −1. DD-RSH-CAM wasn't run in that cell, and its energies at those charges are given the same changes. Any other charge takes the change of the nearest one that was repeated without a trapped carrier. Where its own hole is spread and not trapped, that state takes the change of the one without it.", "As the Fermi level rises through the gap, the defect's charge seems to go from +1 to 0, then −1. (+1/0) isn't settled, and came out 1.80 eV above the valence-band top and 3.92 eV below the conduction-band bottom. (0/−1) lies 2.11 eV above the valence-band top and 3.62 eV below the conduction-band bottom.", "Counting from the valence-band top, the study from r²SCAN's energies, in HSE06's gap of 4.2 eV, has (+1/−1) unsettled at 1.13 eV. Not all of that study's levels are settled.", "At a charge of −1, it has 6 O at 2.13 to 2.32 Å, where Ga had 6 O at 1.93 to 2.08 Å. At a charge of 0, with one unpaired electron and 87% of the atoms' spin on one O, it has 6 O at 2.11 to 2.32 Å, where Ga had 6 O at 1.93 to 2.08 Å. At a charge of +1, with two unpaired electrons and 88% of the atoms' spin on two O, it has 6 O at 2.09 to 2.31 Å, where Ga had 6 O at 1.93 to 2.08 Å.", "The defect's own relaxation in DD-RSH-CAM gained 0.84 eV at +1, 0.39 eV at 0 and 0.02 eV at −1. At a charge of 0 the hybrid started from a structure that may spread the hole too far in so polar a crystal, so its level may be deeper.", "At a charge of 0 the defect can capture an electron from the conduction-band bottom, which frees 3.62 eV. The atoms then move, by 2.8 amu^½ Å in mass-weighted distance, and give 1.37 eV to phonons, so the emission peaks at 2.24 eV. Of that relaxation, 0.37 eV is the correction for the cell's size, mostly for the ions' polarisation beyond it. The motion and its forces are only those within the cell. By the forces that set off that motion, the phonons' mean energy is 51 meV, and so the Huang–Rhys factor is 27. That makes the band 0.62 eV wide at half its height in the cold, and 0.72 eV at 300 K. The two states' parabolas cross 0.91 eV up, which is the classical barrier to capture without light. Any error in DD-RSH-CAM's gap passes into these energies. Stiff modes rule the phonons' mean energy, so the Huang–Rhys factor is a lower bound. This hybrid's light, as it's calculated here, wasn't checked against measurement.", "In our tests on oxides of Zn, Cd or main-group metals, DD-RSH-CAM's gap was usually wider than the measured one, in nine of them by 0.7 eV on average. So this gap may be too wide, and levels may lie nearer one edge or both than is given.", "The search can miss holes that are trapped on separate anions, and the hybrid was given a further start for them only where its notes say so, on one choice of atoms. So a state with several holes may lie lower than any here, by some tenths of an eV or more, which would move or add levels on the valence band's side."]}, "run_times": ["HSE06 single point, with a search for lower states, in our DFT code (80 atoms): 228 s on 8 vCPUs (AMD EPYC).", "HSE06 relaxation, with a search for lower states, in our DFT code (80 atoms): 163 s on 8 vCPUs (AMD EPYC).", "HSE06 band edges of the host in our DFT code (10 atoms): 18 s on 16 vCPUs (AMD EPYC).", "HSE06 relaxation of the host's own cell in our DFT code (10 atoms): 97 s on 8 vCPUs (Intel Xeon).", "HSE06 band edges of the host in our DFT code (10 atoms): 29 s on 8 vCPUs (AMD EPYC).", "HSE06 relaxation, with a search for lower states, in our DFT code, 2 runs (80 atoms): 17 to 36 s each on one H200.", "HSE06 relaxation, with a search for lower states, in our DFT code, 4 runs (80 atoms): 20 to 36 s each on one H100.", "DD-RSH-CAM single point, with a search for lower states, in our DFT code (80 atoms): 378 s on 8 vCPUs (AMD EPYC).", "DD-RSH-CAM relaxation, with a search for lower states, in our DFT code (80 atoms): 300 s on 8 vCPUs (AMD EPYC).", "DD-RSH-CAM band edges of the host in our DFT code (10 atoms): 24 s on 16 vCPUs (AMD EPYC).", "DD-RSH-CAM relaxation of the host's own cell in our DFT code (10 atoms): 240 s on 8 vCPUs (Intel Xeon).", "DD-RSH-CAM band edges of the host in our DFT code (10 atoms): 210 s on 8 vCPUs (Intel Xeon).", "DD-RSH-CAM relaxation, with a search for lower states, in our DFT code, 2 runs (80 atoms): 49 to 66 s each on one H100.", "DD-RSH-CAM relaxation, with a search for lower states, in our DFT code, 4 runs (80 atoms): 25 to 71 s each on one H200.", "HSE06 single point, with a search for lower states, in our DFT code (80 atoms): 11 s on one H100.", "DD-RSH-CAM single point, with a search for lower states, in our DFT code (80 atoms): 14 s on one H200.", "HSE06 single point of a reference in our DFT code, 2 runs (2 to 4 atoms): 36 to 37 s each on 8 vCPUs (AMD EPYC).", "r²SCAN single point, with a search for lower states, in our DFT code, 3 runs (80 atoms): 51 to 161 s each on 8 vCPUs (AMD EPYC, Intel Xeon).", "r²SCAN single point of a reference in our DFT code, 2 runs (2 to 4 atoms): 3 to 4 s each on 8 vCPUs (AMD EPYC)."]}